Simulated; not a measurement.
{"formula": "BaPd3Si2", "space_group": "C2/m", "property": "electric field gradients and quadrupole couplings", "method": {"name": "r²SCAN", "program": "our DFT code", "known_error": "In our tests on 74 crystals, 83 quadrupole couplings of various elements lay typically 10% from the measured ones, and within 25% four times in five, though small ones can be far off."}, "notes": ["The gradients are for atoms at rest. Vzz is the tensor's principal value of largest size. A coupling is the size of eQVzz/h, for the isotope's tabulated quadrupole moment Q (Stone, IAEA, INDC(NDS)-0833, 2021). A site's number counts its element's sites in the structure's order."], "caution": "Some of these results are doubtful; see the notes after them.", "values": {"sites": {"Ba": {"Vzz_1e21_V_per_m2": -15.4, "asymmetry": 0.35, "Vzz_axis": "towards a neighbouring Pd", "isotope": "137Ba", "quadrupole_coupling_size_MHz": 87.9, "highest_NQR_line_MHz": 44.8}, "Pd1": {"Vzz_1e21_V_per_m2": 6.06, "asymmetry": 0.24, "isotope": "105Pd", "quadrupole_coupling_size_MHz": 96.8, "highest_NQR_line_MHz": 28.7}, "Pd2": {"Vzz_1e21_V_per_m2": -2.01, "asymmetry": 0.12, "isotope": "105Pd", "quadrupole_coupling_size_MHz": 32.0, "highest_NQR_line_MHz": 9.58}, "Pd3": {"Vzz_1e21_V_per_m2": 4.33, "asymmetry": 0.99, "isotope": "105Pd", "quadrupole_coupling_size_MHz": 69.1, "highest_NQR_line_MHz": 18.3}, "Si1": {"Vzz_1e21_V_per_m2": 1.9, "asymmetry": 0.03}, "Si2": {"Vzz_1e21_V_per_m2": 1.11, "asymmetry": 0.76}}}, "structure": {"cell": {"a": 15.189, "b": 4.162, "c": 7.806, "beta": 111.85}, "sites": [["Ba", "4i", 0.1671, 0, 0.0741], ["Pd", "4i", 0.0312, 0, 0.3374], ["Pd", "4i", 0.3207, 0, 0.5783], ["Pd", "4i", 0.4054, 0, 0.3255], ["Si", "4i", 0.1671, 0, 0.6111], ["Si", "4i", 0.4835, 0, 0.8336]], "relaxed_in": "r²SCAN", "starting_structure": "a calculated one from the Alexandria database"}, "ground_state": {"method": "r²SCAN", "program": "our DFT code", "energy_above_hull_meV_per_atom": 60, "magnetic_order": "none"}, "notes_on_the_results": {"notes": ["The gradient at Pd1, Pd2 and Pd3 is what is left of large parts that cancel. In our repeats of gradients over 0.3 × 10²¹ V/m² that passed our other checks, our DFT code's and VASP's sizes differed by over a quarter at 3 of 36 sites of Pd and 12 of 55 of Pt.", "At Pd1, Pd2, Pd3, Si1 and Si2, a coarser mesh of k-points may change the gradient by up to a quarter, or by 0.04 × 10²¹ V/m² where it is small.", "Where the asymmetry is near 1, Vzz's sign and axis say little."]}, "run_times": {"this_property": ["Our DFT code, r²SCAN single point with electric field gradients, 2 runs (12 atoms): 16 s (432 k-points) and 28 s (864 k-points) on 16 vCPUs (AMD EPYC)."]}}